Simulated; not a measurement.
{"formula": "Sr2ScHfAs4", "space_group": "P2/m", "property": "orbital make-up of the electronic states", "method": {"name": "r²SCAN+rVV10, with Löwdin's projections of the states", "program": "our DFT code", "known_error": "In our tests on 61 crystals, our DFT code and VASP agreed within 0.05 eV on a centre and 1 point on a share nine times in ten, but another choice of orbitals often changes a share by 10 to 60% of itself, and typically moves a centre by 0.1 eV, or by 0.3 for an early metal's d and 0.7 for a metal's p."}, "notes": ["Our DFT code projects the states on free atoms' orbitals, made orthogonal by Löwdin's method, and our own script averages over energy, so counts and shares are approximate.", "A shell's centre is the mean energy of the middle 80% of its filled states, over all its element's atoms, and its marks are the means around their 10% and 90% points. Its count includes its share of the bonds, so a formally empty shell has one too.", "Energies are from the Fermi level, and states are counted down to −17 eV. A shell may have gaps between its marks, so its centre is a mean and needn't be a level. Weight in a distant band can pull a mark far out, and the centre too.", "Densities of states are of both spins, and are converged to about 5%, except beside narrow peaks and in dips. Those at the Fermi level are averaged over about 0.1 eV, so beside a steep edge they take in its tail.", "The rest of the states lies in shells that aren't named, such as most elements' outer s, or in no orbital, as between the atoms. Most metals' empty p shells aren't projected on, so their neighbours' counts and shares take in part of that weight.", "The empty d shell of Sr is projected on for the shares, and not for the counts.", "The d shells of Sr and Sc are wide enough to take in part of the neighbours' states, so their weight in the filled states and at the Fermi level can be too high.", "These states are calculated without spin–orbit coupling, which would split Hf 5d."], "values": {"filled_shells": {"Sc 3d": {"electrons_per_atom": 1.7, "centre_eV": null, "lower_mark_eV": null, "upper_mark_eV": -0.6}, "Hf 5d": {"electrons_per_atom": 2.7, "centre_eV": null, "lower_mark_eV": null, "upper_mark_eV": -1.0}, "As 4s": {"electrons_per_atom": 1.7, "centre_eV": -9.83, "lower_mark_eV": -10.5, "upper_mark_eV": -8.6}, "As 4p": {"electrons_per_atom": 4.3, "centre_eV": -1.72, "lower_mark_eV": -3.2, "upper_mark_eV": -0.5}}, "states_at_the_fermi_level_per_eV_per_atom": 0.31, "mean_states_per_eV_per_atom_in_ranges_from_the_fermi_level": {"−1.5 to 0 eV": 0.85, "−0.3 to 0 eV": 0.44, "0 to 0.3 eV": 0.24, "0 to 1.5 eV": 0.14}, "shares_at_the_fermi_level_percent": {"As 4p": 72, "Sr 4d": 13, "Sc 3d": 6, "Hf 5d": 6, "As 4s": 1, "the rest": 3}, "states_at_the_fermi_level_per_eV_per_atom_of_its_element": {"Sr 4d": 0.16, "Sc 3d": 0.15, "Hf 5d": 0.14, "As 4s": 0.005, "As 4p": 0.44}}, "structure": {"cell": {"a": 7.002, "b": 4.023, "c": 7.387, "beta": 108.23}, "sites": [["Sr", "1a", 0, 0, 0], ["Sr", "1e", 0.5, 0.5, 0], ["Sc", "1f", 0, 0.5, 0.5], ["Hf", "1g", 0.5, 0, 0.5], ["As", "2m", 0.2405, 0, 0.7095], ["As", "2n", 0.2669, 0.5, 0.2903]], "relaxed_in": "r²SCAN+rVV10", "starting_structure": "a calculated one from the Alexandria database"}, "ground_state": {"method": "r²SCAN+rVV10", "program": "our DFT code", "energy_above_hull_meV_per_atom": 56, "magnetic_order": "none"}, "notes_on_the_results": {"notes": ["Part of Sc 3d lies far down, among the s bands, which pull its lower mark down to −6.7 eV, and can pull its centre too, which comes out at −1.63 eV, so neither is given as a value.", "Part of Hf 5d lies far down, among the s bands, which pull its lower mark down to −8.4 eV, and can pull its centre too, which comes out at −2.53 eV, so neither is given as a value.", "Within 1.5 eV of the Fermi level the density of states, per eV and atom and averaged over about 0.1 eV, is highest (1.13) at −1.25 eV. It stays above half of that from −2.08 to −0.28 eV, which reaches beyond those 1.5 eV. Within 1.5 eV of the Fermi level it is lowest (0.046) at +0.80 eV."]}, "run_times": {"this_property": ["Our DFT code, r²SCAN+rVV10 single point with density of states, 2 runs (8 atoms, 270 k-points, 1,600-point k-mesh for the density of states): 36 to 43 s each on 16 vCPUs (AMD EPYC).", "Of these, the runs added for the analysis of the shells (methods run: r²SCAN+rVV10) used 9.6 vCPU-minutes.", "Of these, the runs added for the analysis of the Fermi level (methods run: r²SCAN+rVV10) used 11 vCPU-minutes.", "A calculation may also rest on runs that weren't added for it."]}}